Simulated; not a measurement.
{"formula": "Y2MnCrO6", "space_group": "P2_1/c", "property": "surface energy and band edges", "of": {"face": "(1 0 -1)", "terminations": ["2 O, with O at 0.44 Å beneath it as cut", "2 O, with O at 0.45 Å beneath it as cut"]}, "method": {"name": "r²SCAN+U (U = 1.7 eV on Mn and 1 eV on Cr) on a slab, with HSE06 for the band edges that are marked so", "program": "dft", "known_error": "Magnets with a gap are untested, and on ten faces of other crystals ionisation energies were on average 0.8 eV too low in r²SCAN and 0.4 eV off in HSE06, and up to 1.7 and 1.1 too low. No slab in those tests had a U."}, "notes": ["The slab was started in the crystal's magnetic order, and no other was tried at the face.", "The moments are sizes, for each element's outermost atoms, however deep those lie. Each is within a sphere whose radius is about 0.4 of its atom's shortest bond, so a change in that bond at the face changes the value by that alone.", "The slab's two sides differ, so its energy and stress are their means, and any pair of numbers is in the order of the terminations.", "In the slab's middle, the orbitals that have a U started from the crystal's own filling. Near its faces they went on from a thinner slab's, which had started from that too. The free atoms were slightly shaken. The outer ions' other fillings weren't searched, and one may lie lower.", "The slab is bare and stoichiometric. A learned potential (PET-OMat) chose its cut and starting positions, from which r²SCAN+U relaxed it, with its middle held. A reconstruction may have been missed.", "The remaining notes are on the crystal's structure and ground state.", "In our tests on oxides, the gap in r²SCAN with a U missed measured ones by 0.5 eV on average, and was about as often too wide as too narrow.", "r²SCAN+U can choose the wrong magnetic order, or give one to a crystal that really has none."], "caution": "Some of these results are doubtful; see the notes after them.", "values": {"mean_surface_energy_J_per_m2": 1.48, "ionisation_energy_eV": [5.07, 4.85], "electron_affinity_eV": [3.95, 3.73], "ionisation_energy_hse06_eV": [5.86, 5.63], "electron_affinity_hse06_eV": [3.33, 3.11], "mean_tensile_surface_stress_averaged_over_directions_N_per_m": 1.2, "outer_atoms_move_out_from_slab_middle_A": [{"O": -0.23}, {"O": -0.23}], "moment_within_spheres_of_topmost_atoms_μB": [{"Cr": 2.26, "Mn": 3.21}, {"Cr": 2.26, "Mn": 3.18}], "their_moment_within_spheres_in_the_crystal_μB": [{"Cr": 2.36, "Mn": 3.29}, {"Cr": 2.36, "Mn": 3.29}]}, "structure": {"cell": {"a": 5.291, "b": 5.679, "c": 9.047, "beta": 125.21}, "sites": [["Y", "4e", 0.2696, 0.0741, 0.7506], ["Mn", "2a", 0, 0, 0], ["Cr", "2d", 0.5, 0, 0.5], ["O", "4e", 0.1359, 0.0373, 0.2445], ["O", "4e", 0.2534, 0.6838, 0.0568], ["O", "4e", 0.3649, 0.1953, 0.0524]], "relaxed_in": "r²SCAN+U (U = 1.7 eV on Mn and 1 eV on Cr)", "starting_structure": "a calculated one from the Materials Project", "slab": {"atoms": 120, "thickness_A": 15.9, "surface_cell": {"a": 9.32, "b": 9.32, "gamma": 104.9}}}, "ground_state": {"method": "r²SCAN+U", "program": "dft", "energy_above_hull_meV_per_atom": 26, "magnetic_order": "antiferromagnetic"}, "notes_on_the_results": {"notes": ["In HSE06 the crystal and the slab may have their open shells in different states, so its band edges are less sure.", "The cut breaks 14.3 Y–O (2.26 to 2.50 Å), 4.8 Cr–O (1.95 to 1.96 Å) and 4.8 Mn–O (2.03 to 2.04 Å) bonds per nm², for the two new faces together.", "The remaining notes are on the crystal's structure and ground state.", "Another structure of this formula, one from the Materials Project in space group P2_1/c too but with its atoms arranged differently, lies 17 meV per atom below the crystal."]}, "run_times": {"this_property": ["The learned potential PET-OMat, first guess at the structure, which DFT may not use (40 atoms): 13 s on 4 vCPUs (AMD EPYC).", "The learned potential PET-OMat, screening and relaxations of candidate slabs, 5 runs: from 89 s (at most 96 atoms, 1 face) to 11 min (at most 200 atoms, 9 faces) on 16 vCPUs, summing to 18 min.", "r²SCAN+U relaxation in a fixed cell, 10 runs (spin-polarised): from 77 s (40 atoms, 27 k-points, 5 steps) to 8.8 min (160 atoms, 3 k-points, cell with vacuum, 7 steps) on 16 vCPUs (AMD EPYC), summing to 39 min.", "r²SCAN+U relaxation in a fixed cell (240 atoms, 3 k-points, spin-polarised, cell with vacuum, 6 steps): 8.9 min on 32 vCPUs (AMD EPYC).", "r²SCAN+U single point, 19 runs (spin-polarised): from 45 s (40 atoms, 45 k-points) to 8.1 min (240 atoms, 3 k-points, cell with vacuum) on 16 vCPUs (AMD EPYC), summing to 61 min.", "r²SCAN+U single point, 2 runs (120 atoms, 49 k-points, spin-polarised, cell with vacuum): 18 to 48 min each on 32 vCPUs (AMD EPYC).", "r²SCAN+U single point with band energies, 5 runs (spin-polarised): from 17 s (40 atoms, 16 k-points, bands at 1 k-point) to 22 min (240 atoms, 3 k-points, bands at 11 k-points, cell with vacuum) on 16 vCPUs (AMD EPYC), summing to 46 min.", "HSE06 single point with band energies (40 atoms, 16 k-points, bands at 2 k-points, spin-polarised): 3.0 min on 16 vCPUs (AMD EPYC).", "HSE06 single point, 4 runs (spin-polarised, cell with vacuum): from 74 min (80 atoms, 4 k-points) to 6.8 h (160 atoms, 2 k-points) on 32 vCPUs, summing to 11 h.", "Together these used 430 vCPU-hours.", "These runs were for 6 cuts of its faces together."]}}